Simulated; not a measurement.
{"formula": "VFe4Ir", "space_group": "F-43m", "property": "band gap", "method": {"name": "HSE06, without phonons or spin–orbit coupling", "program": "dft", "known_error": "In our tests HSE06 closed several narrow gaps, of up to 0.3 eV, and an optical one of 0.75 eV. A zero can also be false where the real crystal has a lower symmetry."}, "notes": ["The remaining notes are on the crystal's structure and ground state.", "r²SCAN puts the magnetic metals Cr, Fe and Co too low in energy beside many of their compounds, so one that has been made can seem unstable, most of all where that element is among its competing phases.", "r²SCAN can give a metal moments that are too large, or that the real one lacks, and can choose the wrong order."], "values": {"band_gap_eV": 0.0}, "structure": {"cell": {"a": 6.706}, "sites": [["V", "4a", 0, 0, 0], ["Fe", "16e", 0.625, 0.625, 0.625], ["Ir", "4c", 0.25, 0.25, 0.25]], "relaxed_in": "r²SCAN", "starting_structure": "a calculated one from the Alexandria database"}, "ground_state": {"method": "r²SCAN", "program": "dft", "energy_above_hull_meV_per_atom": 133, "band_gap_eV": 0.0, "band_gap_with_spin_orbit_eV": 0.0, "magnetic_order": "ferrimagnetic"}, "notes_on_the_results": {"notes": ["Neither spin has a gap at the Fermi level in HSE06."]}, "run_times": {"this_property": ["HSE06 single point with band energies (6 atoms, 6×6×6 k-mesh, bands at 7 k-points, spin-polarised): 56 s on 16 vCPUs (Intel Xeon).", "HSE06 single point (6 atoms, 6×6×6 k-mesh, spin-polarised): 49 s on 16 vCPUs (Intel Xeon).", "Together these used 28 vCPU-minutes."]}}